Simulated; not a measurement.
{"formula": "Y2Sc5Ir3", "space_group": "Cmc2_1", "property": "plasma frequency and Fermi velocity", "method": {"name": "r²SCAN", "program": "The DFT code and BoltzTraP2 26.3.1", "known_error": "In our tests on 28 metals, its plasma frequencies missed the measured ones by 13% in the median and were mostly too high, most of all in the magnets Fe and FeSn, at 1.7 and 2.6 times the measured."}, "notes": ["BoltzTraP2 interpolated the bands from 1665 irreducible k-points. The sums over the Fermi surface are at 300 K, without spin–orbit coupling. The plasma frequency is Drude's, unscreened. All electrons are taken to have one mean free path λ, which isn't calculated. Correlations that make electrons heavier are left out."], "structure": {"cell": {"a": 4.622, "b": 27.348, "c": 6.767}, "sites": [["Y", "4a", 0, 0.0225, 0], ["Y", "4a", 0, 0.3297, 0.1059], ["Sc", "4a", 0, 0.0996, 0.3695], ["Sc", "4a", 0, 0.201, 0.9488], ["Sc", "4a", 0, 0.2244, 0.3927], ["Sc", "4a", 0, 0.3788, 0.5474], ["Sc", "4a", 0, 0.4465, 0.1642], ["Ir", "4a", 0, 0.1112, 0.7645], ["Ir", "4a", 0, 0.2861, 0.6988], ["Ir", "4a", 0, 0.456, 0.7826]], "relaxed_in": "r²SCAN", "starting_structure": "a calculated one from the Alexandria database"}, "values": {"plasma_frequency_eV": 1.86, "rms_fermi_velocity_1e5_m_per_s": 1.64, "resistivity_times_mean_free_path_1e-16_ohm_m2": 24.9, "lowest_plasma_frequency_eV": 1.05, "highest_plasma_frequency_eV": 2.63, "resistivity_times_mean_free_path_along_best_axis_1e-16_ohm_m2": 13.2, "resistivity_times_mean_free_path_along_worst_axis_1e-16_ohm_m2": 66.8}, "ground_state": {"method": "r²SCAN", "program": "dft", "energy_above_hull_meV_per_atom": 36, "magnetic_order": "none"}, "notes_on_the_results": {"notes": ["The plasma frequency is 2.63 eV along a, 1.54 along c and 1.05 along b, with a root mean square of 1.86. On their own k-mesh, these sums have 1.06 states per eV and atom at the Fermi level.", "The resistivity times λ is 13.2 × 10⁻¹⁶ Ω m² along a, 33.4 along c and 66.8 along b, with a harmonic mean of 24.9."]}, "run_times": {"this_property": ["r²SCAN single point with band energies, 11 runs (20 atoms, 120 k-points): from 32 s (bands at 108 k-points) to 5.1 min (bands at 320 k-points) on 16 vCPUs, summing to 27 min.", "BoltzTraP2, band interpolation and Boltzmann transport, 5 runs (20 atoms, 12 bands): from 2 s (51 irreducible k-points) to 16 s (1,665 irreducible k-points) on 4 vCPUs (AMD EPYC), summing to 28 s.", "Together these used 7.1 vCPU-hours."]}}